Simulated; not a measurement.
{"material": "amorphous Zn₅₈In₄₂ oxide", "nominal_atomic_percent": {"In": 19.0, "O": 54.75, "Zn": 26.24}, "how_its_cells_were_made": "The learned potential PET-MAD-S 1.6 cooled 6 melts of about 102 atoms (starting temperature 2800 to 3300 K) at 62 to 72 K/ps, with its pressure corrected to DFT's, to 45% of their starting temperature, and then to 300 K in a few ps. VASP, in r²SCAN+rVV10 without spin, then relaxed each glass's atoms and volume at 0 K. Springs kept the hot anions from pairing. So fast a quench leaves more disorder than a real glass has, and the composition may really crystallise or unmix.", "cell": "Number 2 of 6. One cell's values scatter about the glass's.", "atoms_in_the_cell": {"In": 18, "O": 53, "Zn": 26}, "structure": {"method": "A learned potential's quench, last relaxed in r²SCAN+rVV10 by our DFT code.", "cubic_cell_side_angstrom": 10.709, "positions_angstrom": {"In": [[9.31, 9.83, 3.44], [5.63, 2.11, 0.73], [2.49, 6.69, 1.06], [7.75, 7.86, 9.53], [4.2, 0.55, 6.45], [3.7, 9.7, 1.08], [4.91, 6.22, 6.89], [10.67, 5.5, 10.09], [0.12, 2.68, 8.02], [5.42, 3.55, 5.24], [0.39, 8.79, 0.25], [7.86, 6.36, 4.58], [7.14, 8.92, 6.39], [4.85, 3.03, 8.49], [1.1, 1.03, 1.01], [7.96, 5.24, 7.54], [0.04, 4.28, 2.29], [2.05, 9.61, 3.78]], "O": [[4.17, 3.24, 1.81], [7.12, 2.27, 5.24], [9.67, 8.96, 9.41], [3.15, 2.17, 7.5], [4.14, 7.83, 0.09], [9.56, 2.57, 3.16], [0.67, 2.86, 5.89], [5.5, 0.01, 0.33], [7.64, 0.19, 2.77], [2.55, 10.33, 5.69], [1.9, 8.52, 1.93], [10.27, 10.38, 1.53], [5.96, 1.36, 7.7], [2.97, 7.88, 4.67], [1.33, 2.51, 2.51], [2.82, 0.35, 2.4], [7.17, 9.54, 8.41], [0.45, 8.64, 6.7], [8.25, 1.16, 10.53], [3.27, 7.23, 7.58], [0.74, 4.72, 8.22], [9.46, 4.05, 0.39], [8.74, 3.34, 8.07], [3.95, 2.16, 4.85], [1.01, 5.17, 3.97], [9.13, 6.32, 8.95], [8.46, 10.23, 5.45], [5.16, 8.95, 2.52], [2.01, 10.19, 10.46], [8.76, 4.72, 5.6], [8.86, 5.33, 2.82], [5.96, 4.36, 7.1], [6.22, 5.64, 1.05], [1.61, 7.2, 9.8], [0.26, 10.63, 4.36], [1.05, 2.01, 9.81], [6.35, 6.52, 8.58], [3.84, 6.17, 2.55], [1.54, 4.8, 0.75], [3.88, 2.04, 10.17], [3.87, 10.14, 8.37], [3.65, 4.9, 5.65], [7.39, 8.12, 0.8], [10.42, 6.93, 0.95], [6.4, 4.83, 3.96], [9.65, 0.92, 7.58], [8.39, 8.02, 3.49], [6.36, 3.5, 9.94], [5.59, 10.06, 5.39], [5.98, 7.31, 5.45], [3.81, 4.79, 9.35], [7.09, 2.84, 2.0], [8.41, 7.24, 6.57]], "Zn": [[3.22, 8.45, 9.15], [8.78, 7.1, 1.84], [8.63, 1.55, 1.69], [2.34, 5.75, 8.48], [4.82, 8.48, 4.35], [0.33, 1.86, 4.19], [5.14, 4.75, 2.48], [8.01, 3.46, 3.9], [10.31, 10.3, 6.3], [5.51, 7.34, 1.51], [2.9, 3.57, 0.15], [8.92, 10.71, 9.18], [2.33, 8.53, 6.45], [7.84, 1.84, 7.04], [10.61, 4.62, 5.38], [5.67, 10.61, 9.07], [5.56, 5.41, 9.99], [6.89, 0.52, 4.51], [3.21, 2.15, 3.06], [8.26, 2.96, 9.9], [2.57, 3.26, 5.98], [7.79, 4.56, 1.34], [10.02, 7.67, 7.76], [6.74, 9.78, 1.55], [2.63, 0.9, 9.11], [2.75, 6.0, 4.19]]}}, "density": {"method": "The volume that VASP's r²SCAN+rVV10 gave after the learned potential's quench.", "known_error": "It was 4% from the measured density (root mean square) in 45 oxide glasses and dense films.", "g_per_cm3": 6.24}, "thermal_conductivity": {"method": "Calculated by the harmonic theory of Allen and Feldman, in r²SCAN+rVV10 without spin, by our plane-wave PAW DFT code. That relaxed the cell's atoms again at its volume, to 0.003 eV/Å, and found its force constants by perturbation theory, at 500 eV and Γ. They were interpolated to 4×4×4 wavevectors, with the long-ranged forces of the Born charges. A mode's diffusivity sums its couplings to the others by the heat flux, and we gave that sum's delta function a Gaussian's standard deviation of 0.98 meV, which is four spacings of the lower half of the modes. The modes have Bose–Einstein statistics, and the structure is frozen at every temperature. Anharmonicity, the long free paths of sound waves, any electrons' heat and a film's interfaces are left out.", "known_error": "It usually reads low, and it failed its check on films. For about 55 bulk oxide glasses at room temperature, it gave a median 0.8 of the measured value, and 0.65 to 1.1 for eight in ten. About a quarter of those were measured as diffusivities, which we multiplied by our own heat capacities. For 19 oxide and nitride films the median was 0.8 too, but that range was 0.5 to 1.6, and it predicted the changes between one laboratory's films no better than assuming none. In–Zn and In–Ga–Zn oxides read 0.45 to 0.75, and no oxide of Hf or Zr could be checked. Other temperatures are nearly unchecked, and the cold values can be much lower still, as Si₃N₄'s was at 100 K.", "at_300_k_w_per_m_k": 0.803, "along_x_y_and_z_at_300_k_w_per_m_k": [0.769, 0.826, 0.813], "by_temperature_w_per_m_k": {"100 K": 0.469, "150 K": 0.606, "200 K": 0.699, "250 K": 0.761, "300 K": 0.803, "400 K": 0.853, "500 K": 0.879, "600 K": 0.894}}, "dielectric_response": {"method": "Perturbation theory in r²SCAN+rVV10 by our DFT code, on a shifted 2×2×2 mesh, with the ions' part from the harmonic modes at Γ. One soft mode can dominate that part in a cell.", "known_error": "These weren't themselves checked against measurements. In 356 oxide cells both constants were a median 2% above those of a method in VASP, whose static constant erred by about 25% against measured oxides. That one was 1.6 to 1.8 times too high for five of nine films with much La or Zr, and only 0.4 to 0.6 of the four highest measured constants, those of Nb₂O₅, SrTa₂O₆, LaLuO₃ and a bismuth borate.", "electronic_dielectric_constant": 4.52, "static_dielectric_constant": 13.0, "mean_born_charges_e": {"In": 3.19, "O": -2.12, "Zn": 2.11}}, "run_times": ["r²SCAN+rVV10 relaxation, perturbation theory with a field and Allen–Feldman sums in our DFT code (97 atoms): 739 s on 16 vCPUs (AMD EPYC)."]}